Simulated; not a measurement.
{"formula": "Ba4HfO6", "space_group": "R-3c", "property": "electric field gradients and quadrupole couplings", "method": {"name": "r²SCAN", "program": "dft", "known_error": "In our tests on 74 crystals, 83 quadrupole couplings of various elements lay typically 10% from the measured ones, and within 25% four times in five, though small ones can be far off."}, "notes": ["The gradients are for atoms at rest. Vzz is the tensor's principal value of largest size. A coupling is the size of eQVzz/h, for the isotope's tabulated quadrupole moment Q (Stone, IAEA, INDC(NDS)-0833, 2021). A site's number counts its element's sites in the structure's order.", "Spin–orbit coupling is left out, which can move the gradients at and beside Hf. In our tests it moved some heavy elements' by next to nothing, and Bi's in Bi₂Se₃ by over half.", "The remaining notes are on the crystal's structure and ground state.", "The gap in r²SCAN is typically 20 to 30% too narrow, by our tests."], "values": {"sites": {"Ba1": {"Vzz_1e21_V_per_m2": -38.7, "asymmetry": 0.0, "isotope": "137Ba", "quadrupole_coupling_size_MHz": 221, "highest_NQR_line_MHz": 110}, "Ba2": {"Vzz_1e21_V_per_m2": -14.4, "asymmetry": 0.12, "isotope": "137Ba", "quadrupole_coupling_size_MHz": 82.2, "highest_NQR_line_MHz": 41.2}, "Hf": {"Vzz_1e21_V_per_m2": -0.49, "asymmetry": 0.0, "isotope": "177Hf", "quadrupole_coupling_size_MHz": 39.7, "highest_NQR_line_MHz": 8.5}, "O": {"Vzz_1e21_V_per_m2": -1.06, "asymmetry": 0.71, "Vzz_axis": "at 69° to its shortest bond (to Hf)", "isotope": "17O", "quadrupole_coupling_size_MHz": 0.656, "highest_NQR_line_MHz": 0.182}}}, "structure": {"cell": {"a": 10.391, "c": 12.909}, "sites": [["Ba", "6a", 0, 0, 0.25], ["Ba", "18e", 0.3612, 0, 0.25], ["Hf", "6b", 0, 0, 0], ["O", "36f", 0.0229, 0.1762, 0.4043]], "relaxed_in": "r²SCAN", "starting_structure": "a calculated one from the Alexandria database"}, "ground_state": {"method": "r²SCAN", "program": "dft", "energy_above_hull_meV_per_atom": 58, "magnetic_order": "none"}, "notes_on_the_results": {"notes": ["By Löwdin's projections, O's p orbital along the axis of Vzz holds 1.67 electrons, and the two across it 1.66 each on average. These counts move charge from anions to cations, so they compare only between sites with like neighbours, and to about 0.03 electron. In our tests an imbalance of under 0.2 electron followed the gradient poorly."]}, "run_times": {"this_property": ["r²SCAN single point with electric field gradients (22 atoms, 108 k-points): 20 s on 4 vCPUs (AMD EPYC).", "r²SCAN single point (22 atoms, 108 k-points): 25 s on 4 vCPUs (AMD EPYC).", "Together these used 3.0 vCPU-minutes."]}}